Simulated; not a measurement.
{"formula": "BaGeTe2", "space_group": "C2/c", "property": "orbital make-up of the electronic states", "method": {"name": "r²SCAN+rVV10, with Löwdin's projections of the states", "program": "our DFT code", "known_error": "In our tests on 61 crystals, our DFT code and VASP agreed within 0.05 eV on a centre and 1 point on a share nine times in ten, but another choice of orbitals often changes a share by 10 to 60% of itself, and typically moves a centre by 0.1 eV, or by 0.3 for an early metal's d and 0.7 for a metal's p."}, "notes": ["Our DFT code projects the states on free atoms' orbitals, made orthogonal by Löwdin's method, and our own script averages over energy, so counts and shares are approximate.", "A shell's centre is the mean energy of the middle 80% of its filled states, over all its element's atoms, and its marks are the means around their 10% and 90% points. Its count includes its share of the bonds, so a formally empty shell has one too.", "Energies are from the valence-band top, and states are counted down to −17 eV. A shell may have gaps between its marks, so its centre is a mean and needn't be a level. Weight in a distant band can pull a mark far out, and the centre too.", "The shares of the highest filled and the lowest empty state are means over any states that are degenerate with them. Those within 0.3 eV can differ, since a flatter band nearby can outweigh that state.", "The rest of the states lies in shells that aren't named, such as most elements' outer s, or in no orbital, as between the atoms. Most metals' empty p shells aren't projected on, so their neighbours' counts and shares take in part of that weight.", "The empty d shell of Ba is projected on for the shares, and not for the counts.", "The d shell of Ba is wide enough to take in part of the neighbours' states, so its weight in the filled states can be too high.", "These states are calculated without spin–orbit coupling, which would split Ba 5p and Te 5p.", "The remaining notes are on the crystal's structure and ground state.", "The gap in r²SCAN+rVV10 is typically 20 to 30% too narrow, by our tests."], "structure": {"cell": {"a": 9.055, "b": 10.294, "c": 7.645, "beta": 121.36}, "sites": [["Ba", "4e", 0, 0.1373, 0.25], ["Ge", "4e", 0, 0.5649, 0.25], ["Te", "8f", 0.223, 0.396, 0.2202]], "relaxed_in": "r²SCAN+rVV10", "starting_structure": "a calculated one from the Alexandria database"}, "values": {"filled_shells": {"Ba 5p": {"electrons_per_atom": 6.0, "centre_eV": -13.04, "lower_mark_eV": -13.2, "upper_mark_eV": -12.4}, "Ge 4s": {"electrons_per_atom": 1.9, "centre_eV": -6.73, "lower_mark_eV": -10.7, "upper_mark_eV": -0.6}, "Ge 4p": {"electrons_per_atom": 2.1, "centre_eV": null, "lower_mark_eV": null, "upper_mark_eV": -0.9}, "Te 5s": {"electrons_per_atom": 1.8, "centre_eV": -10.26, "lower_mark_eV": -11.5, "upper_mark_eV": -7.8}, "Te 5p": {"electrons_per_atom": 4.8, "centre_eV": -1.66, "lower_mark_eV": -3.9, "upper_mark_eV": -0.4}}, "shares_within_0.3_eV_of_the_valence_band_top_percent": {"Te 5p": 67, "Ge 4s": 14, "Ba 5d": 9, "Ge 4p": 8, "Te 5s": 1, "the rest": 2}, "shares_within_0.3_eV_of_the_conduction_band_bottom_percent": {"Ge 4p": 65, "Ba 5d": 12, "Te 5p": 9, "Te 5s": 6, "Ge 4s": 2, "the rest": 6}, "shares_of_the_highest_filled_state_percent": {"Te 5p": 73, "Ge 4s": 15, "Ge 4p": 6, "Ba 5d": 3, "the rest": 2}, "shares_of_the_lowest_empty_state_percent": {"Ge 4p": 71, "Ba 5d": 9, "Te 5s": 7, "Te 5p": 5, "Ge 4s": 1, "the rest": 6}}, "ground_state": {"method": "r²SCAN+rVV10", "program": "our DFT code", "energy_above_hull_meV_per_atom": 141, "magnetic_order": "none"}, "notes_on_the_results": {"notes": ["Part of Ge 4p lies far down, among the s bands, which pull its lower mark down to −8.7 eV, and can pull its centre too, which comes out at −2.80 eV, so neither is given as a value.", "The highest energy at which Ba 5p holds most of the states is −12.91 eV, and the next band begins 1.35 eV above that."]}, "run_times": {"this_property": ["Our DFT code, r²SCAN+rVV10 single point with density of states, 2 runs (8 atoms, 4×4×4 k-mesh, 9×9×9 k-mesh for the density of states): 31 to 34 s each on 16 vCPUs (AMD EPYC).", "Of these, the runs added for the analysis of the shells (methods run: r²SCAN+rVV10) used 9.1 vCPU-minutes.", "Of these, the runs added for the analysis of the band edges (methods run: r²SCAN+rVV10) used 8.3 vCPU-minutes.", "A calculation may also rest on runs that weren't added for it."]}}